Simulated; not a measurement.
{"formula": "KFeZrSe3", "space_group": "P2_1/m", "property": "electric field gradients and quadrupole couplings", "method": {"name": "r²SCAN+rVV10", "program": "dft", "known_error": "In our tests on 74 crystals, none a known magnet or with a U, 83 quadrupole couplings lay typically 10% from the measured ones, but small ones can be far off, and in four salts with nearly degenerate d orbitals Fe's Mössbauer splittings were mostly 1.6 to 3 times too large."}, "notes": ["The gradients are for atoms at rest. Vzz is the tensor's principal value of largest size. A coupling is the size of eQVzz/h, for the isotope's tabulated quadrupole moment Q (Stone, IAEA, INDC(NDS)-0833, 2021). A site's number counts its element's sites in the structure's order.", "The gradients are those of the magnetic state, whose order, uneven filling of the orbitals or slight distortion can give a site a gradient or an asymmetry that the structure's symmetry forbids. Where it makes a site's atoms differ, the largest is given. An NQR line leaves out the hyperfine field of that order, which would split it.", "The remaining notes are on the crystal's structure and ground state.", "r²SCAN's large moments can open a gap in a chalcogenide or pnictide of Fe, Co or Ni that is really a metal, as FeSe is, though a real gap may also be over twice as wide.", "r²SCAN+rVV10 can choose the wrong magnetic order, or give one to a crystal that really has none."], "structure": {"cell": {"a": 8.693, "b": 3.871, "c": 9.543, "beta": 112.06}, "sites": [["K", "2e", 0.2293, 0.25, 0.2502], ["Fe", "2e", 0.0947, 0.25, 0.6136], ["Zr", "2e", 0.6946, 0.25, 0.1609], ["Se", "2e", 0.1046, 0.25, 0.8706], ["Se", "2e", 0.5321, 0.25, 0.8488], ["Se", "2e", 0.7868, 0.25, 0.4691]], "relaxed_in": "r²SCAN+rVV10", "starting_structure": "a calculated one from the Alexandria database"}, "values": {"sites": {"K": {"Vzz_1e21_V_per_m2": -1.01, "asymmetry": 0.22, "Vzz_axis": "at 37° to its shortest bond (to Se)", "isotope": "39K", "quadrupole_coupling_size_MHz": 1.47, "highest_NQR_line_MHz": 0.741}, "Fe": {"Vzz_1e21_V_per_m2": -8.31, "asymmetry": 0.29}, "Zr": {"Vzz_1e21_V_per_m2": 1.66, "asymmetry": 0.22, "isotope": "91Zr", "quadrupole_coupling_size_MHz": 7.08, "highest_NQR_line_MHz": 2.1}, "Se1": {"Vzz_1e21_V_per_m2": 8.7, "asymmetry": 0.27}, "Se2": {"Vzz_1e21_V_per_m2": -2.82, "asymmetry": 0.61}, "Se3": {"Vzz_1e21_V_per_m2": -5.11, "asymmetry": 0.38}}}, "ground_state": {"method": "r²SCAN+rVV10", "program": "dft", "energy_above_hull_meV_per_atom": 0, "magnetic_order": "antiferromagnetic"}, "run_times": {"this_property": ["r²SCAN+rVV10 single point with electric field gradients (24 atoms, 80 k-points, spin-polarised): 3.1 min on 16 vCPUs (Intel Xeon)."]}}